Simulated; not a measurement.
{"formula": "YCu2In", "space_group": "Fm-3m", "property": "electron–phonon coupling and superconductivity", "method": {"name": "Harmonic phonons and their coupling to the electrons by linear response in r²SCAN, without spin–orbit coupling, and then the isotropic Eliashberg equations, with an assumed μ* of 0.13, the conventional value (arXiv:cond-mat/9604124), which we take at the phonons' root mean square energy", "program": "dft", "known_error": "In our tests on 39 superconductors it gave 0.3 to 5.5 times the measured transition temperature, and typically 1.3 times, on 20 its λ was typically 1.5 times the value inferred from experiment, and a few metals that hardly superconduct, or don't, got transitions of up to 12 K."}, "notes": ["The mesh of phonons stands for a supercell 14 Å wide. The electrons' smearing of 0.4 eV, with which the phonons were calculated, can hide a weak charge-density wave. For the sums over the Fermi surface, the phonons and their coupling were interpolated onto a much denser mesh.", "A transition temperature of zero means that none was found down to 0.1 K."], "caution": "Some of these results are doubtful; see the notes after them.", "values": {"electron_phonon_coupling_lambda": 0.36, "lambda_by_the_element_that_moves": {"Y": 0.08, "Cu": 0.2, "In": 0.07}, "three_lowest_branches_share_of_lambda_percent": 51, "most_strongly_coupled_share_of_the_zone_that_gives_half_of_lambda_percent": 38, "superconducting_temperature_K": 0.0, "superconducting_temperature_at_other_mu_star_K": {"0.10": 0.24, "0.16": 0}, "superconducting_temperature_anisotropic_K": 0.0, "sommerfeld_coefficient_with_phonon_enhancement_mJ_per_K2_per_mol_of_formula_units": 4.5, "states_of_both_spins_at_fermi_level_per_eV_per_atom": 0.35, "plasma_energy_eV": 5.0, "root_mean_square_fermi_speed_1e6_m_per_s": 0.7, "coupling_weighted_logarithmic_mean_phonon_energy_meV": 11, "coupling_weighted_root_mean_square_phonon_energy_meV": 13, "lambda_times_mean_square_phonon_energy_meV2": 65, "phonon_energy_below_which_half_of_lambda_lies_meV": 11, "highest_phonon_energy_meV": 24}, "structure": {"cell": {"a": 6.596}, "sites": [["Y", "4a", 0, 0, 0], ["Cu", "8c", 0.25, 0.25, 0.25], ["In", "4b", 0.5, 0.5, 0.5]], "relaxed_in": "r²SCAN", "starting_structure": "a measured one from the Crystallography Open Database"}, "ground_state": {"method": "r²SCAN", "program": "dft", "energy_above_hull_meV_per_atom": 42, "magnetic_order": "none"}, "notes_on_the_results": {"notes": ["With an eighth of the points on the mesh for the Fermi surface, λ comes out within 1%. The full mesh's density of states is within 3% of the converged one. The phonons' own mesh wasn't refined. The phonons were calculated directly at none of the wavevectors that would double the primitive cell, so an instability there could be missed."]}, "run_times": {"this_property": ["r²SCAN single point (4 atoms, 5×5×5 k-mesh): 5 s on 4 vCPUs (AMD EPYC).", "r²SCAN relaxation, 2 runs (4 atoms): 7 s (8×8×8 k-mesh, 3 steps) and 11 s (14×14×14 k-mesh, 2 steps) on 4 vCPUs (AMD EPYC).", "r²SCAN DFPT electron–phonon coupling with its ground state, Boltzmann resistivity and Eliashberg equations (4 atoms, 9×9×9 k-mesh, 3×3×3 q-mesh, 22×22×22 fine k- and q-mesh): 9.4 min on 16 vCPUs (AMD EPYC).", "Together these used 2.5 vCPU-hours."]}}